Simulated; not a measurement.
{"series": "Capture at the (+1/0) level of B on a cation's site, in several hosts", "what_changes": "the host", "about": "These values are gathered from the members' own records, and the series may have further members that aren't given here. A pair of members is compared in the methods that have both. The methods disagree on it if two put it in opposite orders, each by more than any stated margin, and it's otherwise too close to tell if one is within that margin. Signs are counted likewise. A percentage is null where the mean size is within the margin. Agreement between methods doesn't show that they're right.", "quantities": [{"quantity": "the level above the valence band, in eV", "methods_and_checks": ["DFT, in supercells of 120 to 224 sites, with the screened hybrid HSE06, r²SCAN with 1/ε∞ of exact exchange (DD-r²SCAN), the middle-range hybrid HISS and plain r²SCAN. Each has its own band edges and its own curves, along the line between the two charges' minima. A small v is a vacancy. HSE06's levels passed their lab check, missing 55 measured ones, mostly in Si, Ge and GaN, by 0.13 eV on average (10% of the gap), while HISS's and r²SCAN's failed it. HSE06's differences within a host missed by 0.14 eV, nearly their own mean size, its only three in oxides were about 0.4 eV too shallow, and no gate oxide or silicon nitride was checked."], "members": [{"member": "B_Ga in wurtzite GaN", "note": "Its own record has further notes. It's outside the gap in r²SCAN.", "HSE06": 0.06, "DD-r²SCAN": 0.44, "HISS": 0.63}, {"member": "B_Al in wurtzite AlN", "HSE06": 0.54, "DD-r²SCAN": 1.2, "HISS": 1.15, "r²SCAN": 0.07}, {"member": "B_Hf in monoclinic HfO₂", "note": "Its own record has further notes. In B_Hf(+1), B has left its site. In B_Hf(0), B has left its site.", "HSE06": 0.46, "DD-r²SCAN": 0.95, "HISS": 1.0}, {"member": "B_Mg in rock-salt MgO", "HSE06": 5.69, "DD-r²SCAN": 6.76, "HISS": 6.38, "r²SCAN": 4.74}, {"member": "B_Si in orthorhombic Si₂N₂O", "note": "Its own record has further notes. It's outside the gap in r²SCAN.", "HSE06": 0.26, "DD-r²SCAN": 1.14, "HISS": 0.71, "r²SCAN": -0.18}, {"member": "B_Si in hafnon, HfSiO₄", "note": "Its own record has further notes. It's outside the gap in r²SCAN. The search for starts, in HSE06 or r²SCAN, met a state well under its own lowest B_Si(+1), at this charge or another, in which the host had rearranged further or another defect had formed. That state wasn't taken as a start.", "HSE06": 0.66, "HISS": 1.22, "r²SCAN": -0.08}, {"member": "B_Be in wurtzite BeO", "note": "0 is never the stable charge. Its own record has further notes.", "HSE06": 8.08, "DD-r²SCAN": 9.26, "HISS": 8.84, "r²SCAN": 7.2}]}, {"quantity": "the mean of the two charges' relaxation energies, in eV", "methods_and_checks": ["DFT, in supercells of 120 to 224 sites, with the screened hybrid HSE06, r²SCAN with 1/ε∞ of exact exchange (DD-r²SCAN), the middle-range hybrid HISS and plain r²SCAN. Each has its own band edges and its own curves, along the line between the two charges' minima. A small v is a vacancy. These missed their lab check: 20 in HSE06, mostly in GaN, were too large by 0.17 eV on average (53% of their mean), as an offset and not a factor, though changes within a host were good to 28%."], "members": [{"member": "B_Ga in wurtzite GaN", "note": "Its own record has further notes. HSE06's, DD-r²SCAN's, HISS's and r²SCAN's rest on an extended curve.", "HISS": 1.62}, {"member": "B_Al in wurtzite AlN", "note": "HSE06's, DD-r²SCAN's, HISS's and r²SCAN's rest on an extended curve.", "HSE06": 1.58, "DD-r²SCAN": 1.77, "HISS": 1.9}, {"member": "B_Hf in monoclinic HfO₂", "note": "Its own record has further notes. In B_Hf(+1), B has left its site. In B_Hf(0), B has left its site. HSE06's and DD-r²SCAN's rest on an extended curve.", "HSE06": 1.23, "DD-r²SCAN": 1.31, "HISS": 1.43}, {"member": "B_Mg in rock-salt MgO", "note": "HSE06's, DD-r²SCAN's, HISS's and r²SCAN's rest on an extended curve.", "HSE06": 1.91, "DD-r²SCAN": 2.13, "HISS": 2.11, "r²SCAN": 1.86}, {"member": "B_Si in orthorhombic Si₂N₂O", "note": "Its own record has further notes. HSE06's and r²SCAN's rest on an extended curve.", "HSE06": 0.86, "DD-r²SCAN": 1.14, "HISS": 1.16, "r²SCAN": 0.47}, {"member": "B_Si in hafnon, HfSiO₄", "note": "Its own record has further notes. HSE06's and r²SCAN's rest on an extended curve.", "HSE06": 1.16, "HISS": 1.62}, {"member": "B_Be in wurtzite BeO", "note": "0 is never the stable charge. Its own record has further notes. HSE06's, DD-r²SCAN's, HISS's and r²SCAN's rest on an extended curve.", "HSE06": 3.66, "DD-r²SCAN": 4.01, "HISS": 3.96, "r²SCAN": 3.61}]}, {"quantity": "the classical barrier to capturing an electron, in eV, where the level is in the gap and the curves give one under 2.5", "methods_and_checks": ["DFT, in supercells of 120 to 224 sites, with the screened hybrid HSE06, r²SCAN with 1/ε∞ of exact exchange (DD-r²SCAN), the middle-range hybrid HISS and plain r²SCAN. Each has its own band edges and its own curves, along the line between the two charges' minima. A small v is a vacancy. These missed their lab check: half of 16 in HSE06 were 0.12 to 2.3 eV where the measured activation energy is under 0.09, so a high one doesn't show that the real capture is slow."], "members": [{"member": "B_Ga in wurtzite GaN", "note": "Its own record has further notes. HSE06's is over 2.5."}, {"member": "B_Al in wurtzite AlN", "note": "HSE06's is over 2.5."}, {"member": "B_Hf in monoclinic HfO₂", "note": "Its own record has further notes. In B_Hf(+1), B has left its site. In B_Hf(0), B has left its site. HSE06's is over 2.5."}, {"member": "B_Mg in rock-salt MgO", "note": "HSE06's, DD-r²SCAN's, HISS's and r²SCAN's rest on an extended curve.", "DD-r²SCAN": 0.01, "HISS": 0.05}, {"member": "B_Si in orthorhombic Si₂N₂O", "note": "Its own record has further notes. HSE06's is over 2.5."}, {"member": "B_Si in hafnon, HfSiO₄", "note": "Its own record has further notes. HSE06's is over 2.5. In HSE06 the carrier moves to other atoms on the way to the conduction band, and the curves follow it."}, {"member": "B_Be in wurtzite BeO", "note": "0 is never the stable charge. Its own record has further notes. HSE06's, DD-r²SCAN's, HISS's and r²SCAN's rest on an extended curve."}]}, {"quantity": "the classical barrier to capturing a hole, in eV, where the level is in the gap and the curves give one under 2.5", "methods_and_checks": ["DFT, in supercells of 120 to 224 sites, with the screened hybrid HSE06, r²SCAN with 1/ε∞ of exact exchange (DD-r²SCAN), the middle-range hybrid HISS and plain r²SCAN. Each has its own band edges and its own curves, along the line between the two charges' minima. A small v is a vacancy. These missed their lab check: half of 16 in HSE06 were 0.12 to 2.3 eV where the measured activation energy is under 0.09, so a high one doesn't show that the real capture is slow."], "members": [{"member": "B_Ga in wurtzite GaN", "note": "Its own record has further notes. HSE06's, DD-r²SCAN's and HISS's rest on an extended curve."}, {"member": "B_Al in wurtzite AlN", "note": "HSE06's, DD-r²SCAN's, HISS's and r²SCAN's rest on an extended curve."}, {"member": "B_Hf in monoclinic HfO₂", "note": "Its own record has further notes. In B_Hf(+1), B has left its site. In B_Hf(0), B has left its site. HSE06's and DD-r²SCAN's rest on an extended curve.", "DD-r²SCAN": 0.02, "HISS": 0.03}, {"member": "B_Mg in rock-salt MgO"}, {"member": "B_Si in orthorhombic Si₂N₂O", "note": "Its own record has further notes. DD-r²SCAN's rests on an extended curve.", "DD-r²SCAN": 0.0, "HISS": 0.04}, {"member": "B_Si in hafnon, HfSiO₄", "note": "Its own record has further notes. HSE06's and HISS's rest on an extended curve.", "HSE06": 0.05, "HISS": 0.03}, {"member": "B_Be in wurtzite BeO", "note": "0 is never the stable charge. Its own record has further notes. HSE06's is over 2.5."}]}]}